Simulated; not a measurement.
{"formula": "Na2BiSbSe4", "space_group": "I-4m2", "property": "Mössbauer parameters", "of": {"nucleus": "121Sb"}, "method": {"name": "r²SCAN+rVV10", "program": "dft", "known_error": "In our tests its isomer shifts missed 16 measured ones by 0.5 mm/s on average, and its quadrupole couplings missed 83 measured ones of various elements, three of them Sb's, by 10% in the median."}, "notes": ["The parameters are for atoms at rest. Velocities are for the γ ray of 37.13 keV. The coupling is eQVzz, for the ground level's tabulated quadrupole moment Q of −543 mb (Stone, IAEA, INDC(NDS)-0833, 2021).", "The isomer shift is against InSb, from the density at the nucleus by a straight line that is fitted to the measured shifts of 16 sites. In our tests that line put InSb itself at +0.47 mm/s, and not at zero. How well it ranks similar crystals hasn't been tested.", "Spin–orbit coupling is left out, which can move the gradients at and beside Bi and Sb. In our tests it moved some heavy elements' by next to nothing, and Bi's in Bi₂Se₃ by over half.", "The remaining notes are on the crystal's structure and ground state.", "Without spin–orbit coupling, the gap in r²SCAN+rVV10 of a compound of Pb, Bi or Po can be far wider than the real one, as it is in PbTe and Bi₂Te₃.", "With spin–orbit coupling a gap in r²SCAN+rVV10 is usually too narrow, so it needn't be nearer the real one than the gap without."], "structure": {"cell": {"a": 5.815, "c": 11.959}, "sites": [["Na", "2a", 0, 0, 0], ["Na", "2c", 0, 0.5, 0.25], ["Bi", "2b", 0, 0, 0.5], ["Sb", "2d", 0, 0.5, 0.75], ["Se", "4e", 0, 0, 0.2549], ["Se", "4f", 0, 0.5, 0.5114]], "relaxed_in": "r²SCAN+rVV10", "starting_structure": "a calculated one from the Alexandria database"}, "values": {"sites": {"Sb": {"isomer_shift_mm_per_s": -6.77, "quadrupole_coupling_mm_per_s": 0.04, "Vzz_1e21_V_per_m2": -0.101, "asymmetry": 0, "Vzz_axis": "along c (towards a neighbouring Se)"}}}, "ground_state": {"method": "r²SCAN+rVV10", "program": "dft", "energy_above_hull_meV_per_atom": 36, "magnetic_order": "none"}, "notes_on_the_results": {"notes": ["By Löwdin's projections, Sb's valence shell holds 1.89 s and 2.45 p electrons, of which the p orbital along the axis of Vzz holds 0.80 electrons, and the two across it 0.82 each on average. These counts move charge from anions to cations, so they compare only between sites with like neighbours, and to about 0.03 electron. In our tests an imbalance of under 0.2 electron followed the gradient poorly. In a few test crystals an s electron was worth about −19 mm/s of shift, and a p electron +1."]}, "run_times": {"this_property": ["r²SCAN+rVV10 single point with electric field gradients (8 atoms, 200 k-points): 22 s on 4 vCPUs (Intel Xeon).", "r²SCAN+rVV10 single point (8 atoms, 200 k-points): 23 s on 4 vCPUs (Intel Xeon).", "Together these used 3.0 vCPU-minutes."]}}